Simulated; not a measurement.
{"step": "TiCl4* → TiCl3* + Cl*", "covered_by": "H*, 12 in the cell, or 8.8 a nm²", "face": "γ-TiAl(110)", "about": "Part of a network of reactions for the thermal atomic layer deposition of TiAl on itself. The slab was cut from the crystal at rev-vdW-DF2's lattice (a = 2.808, c = 4.064 Å), and is 8.4 Å thick, with its lowest 57% of atoms held and Al outermost. Its indices are those of the usual four-atom cell, whose a is √2 times that one. In rev-vdW-DF2 it had the lowest surface energy, by only 1 to 3%, of 8 endings of 5 low-index faces that aren't polar, each in its smallest cell, at chemical potentials midway between those of the film's equilibria with its two neighbouring solids. In rev-vdW-DF2's tests of this slab with Cl, CO and an adatom, a finer k-mesh than the energies' moved an energy of adsorption by up to 0.02 eV (1.3%), a wider cell (where the site was the same) by 0.02 eV (1.4%), and more held layers by 0.09 eV (6.0%), where the percentages are of those energies' mean size. The film is taken to be this form of the crystal, though it may grow in another, or be amorphous. The clean slab has no moment in rev-vdW-DF2, but r²SCAN+rVV10 has a magnetic state that is 5 meV an atom lower, which isn't used.", "method": "Plane-wave PAW DFT in our DFT code. rev-vdW-DF2 made the structures and vibrations, from starts that learned potentials proposed, and r²SCAN+rVV10, optB88-vdW and RPBE are single points on those structures. optB88-vdW is close kin to rev-vdW-DF2, so their agreement shows little. RPBE has no dispersion, so it binds large fragments too weakly, to the slab and to each other. A star marks what is adsorbed. Energies are electronic, with no zero-point energy unless they say so. PET-MAD ran with D3 dispersion. The slab is Al48Ti36, with its lowest 48 atoms held, in a cell of 1.37 nm² by 25 Å, with a dipole correction. Its k-mesh is 2×2 shifted for structures and 3×3 for energies, which are extrapolated from a Gaussian smearing of 0.2 eV. Each energy had a search for lower electronic states. rev-vdW-DF2's also tested for a magnet, and the other methods have spin only where it found one. In a bond or a structure the slab's atoms are marked (s) and the layer's (l), and z is from the slab's highest atom under the layer alone. Atoms count as bonded within 1.22 times the sum of their covalent radii plus 0.1 Å, and hollows of different stacking aren't told apart. Wavenumbers are with the slab held still, so by the reduced mass the stretch of a bond to one of its atoms is too low, by up to about half where that atom is much the lighter. The layer is held still too, so the stretch of a heavy atom's bond to one of its light atoms can be several times too low. The layer's copies are spectators, and whatever the equation names is added to them. Every structure has that same count, which stay whole on the slab but are arranged anew, and its energy is taken against the layer alone, as its own search arranged it, which needn't be the lowest way. What is added can squeeze the spectators into the rest of a small cell, which can cost more than on a wide face at this coverage. Only a metal atom that is added, bare or in a complex, may bond to spectators, and not if one of its ligands is their like. Any other bond to one counts as another species, and so as another step. Whether such a layer would form, or last at a process's temperature, isn't tested here. Each reactant and product is at its lowest found, in a cell of its own with the whole layer. But TiCl4* was sought by landing the free molecule, so a lower form may lie behind a barrier. A path may pass through such a form, and the values still count from the given one.", "the_layer_alone_in_rev-vdW-DF2": {"copies_by_their_bonds": {"H to 1 Al and 2 Ti": 12}}, "search": "The learned potential PET-MAD began 18 scans and 40 guesses with the bonds half made, tried tops in 64 further arrangements of the spectators, and refined the lowest. DFT tried 3 of its lowest paths, and a lower one may exist. Moves between sites, of the spectators too, are taken to be faster than the step.", "known_errors": ["Against 15 barriers of small molecules on Ru, Rh, Ir and NiAl, derived from measurements (three are those of functionals that match molecular beams, one of them RPBE), the mean absolute error was 0.41 eV (46% of the mean size) in rev-vdW-DF2, 0.50 (55%) in r²SCAN+rVV10, 0.35 (39%) in optB88-vdW and 0.16 (18%) in RPBE. On average rev-vdW-DF2 put the 7 from the gas 0.56 eV (77%) too low, the 5 splittings on the surface 0.29 eV (31%) too low and the 3 recombinations 0.28 eV (22%) too high. In rev-vdW-DF2, 29 differences between them of over 0.2 eV (0.87 on average) were 58% off, and 86% had the right sign. So rev-vdW-DF2 missed our pass mark (0.2 eV and 25%, with differences under 50% off and 85% right in sign). RPBE met it. Trends between faces are barely tested. No measured case had a halogen, a precursor or a large ligand, or was on Mo or a silicide.", "In all 26 whole reactions that were checked against tabulated enthalpies (of metal halides, carbonyls and RuO₄), all four methods put the way from the gaseous precursor to the film too far uphill, by a mean 1.6 to 1.9 eV a molecule (47% to 57% of the mean size). Their spread doesn't show this error, and how it's shared among the steps is unknown.", "That check is of clean faces. Among spectators only two values were checked, water's binding among O on Ru and CO's barrier to burning among O on Rh (with 0.44 of a layer, against the measured 0.5), and the mean absolute error was 0.18 eV (20% of the mean size) in rev-vdW-DF2, 0.33 (37%) in r²SCAN+rVV10, 0.18 (21%) in optB88-vdW and 0.27 (30%) in RPBE. These are too few for a pass.", "A lower arrangement may exist. A fragment that is no step's reactant has seldom had such a start.", "Of 161 random states and tops on covered faces, a search twice as long from another seed found one lower by over 0.1 eV for 29 (18%), by 1.12 eV at most, and only a higher one for 25. It found one for 1 of the 2 that had none.", "In 14 random cases with no spin in the narrower cells, VASP's r²SCAN+rVV10 gave the saddles' heights over their two ends within 0.008 eV of this program's on average (1.0% of their mean size), and 0.04 eV at worst."], "outcome": "The top is a saddle that was converged on DFT's forces, with a negative curvature along its mode. DFT relaxations from its two sides gave the structures before and after it. Those could stop at 0.05 eV/Å, so either may be a shelf and no true minimum.", "top_above_the_reactants_eV": {"covered": {"rev-vdW-DF2": 0.48, "r²SCAN+rVV10": 0.52, "optB88-vdW": 0.48, "RPBE": 0.41, "range": "0.11 eV, 23% of their mean size (0.04 eV without RPBE)"}, "clean": {"rev-vdW-DF2": 0.58, "r²SCAN+rVV10": 0.66, "optB88-vdW": 0.57, "RPBE": 0.47}}, "top_above_the_free_molecule_eV": {"covered": {"rev-vdW-DF2": -1.93, "r²SCAN+rVV10": -2.05, "optB88-vdW": -2.08, "RPBE": -1.01, "range": "1.07 eV, 61% of their mean size (0.15 eV without RPBE)", "signs": "agree"}, "clean": {"rev-vdW-DF2": -1.87, "r²SCAN+rVV10": -1.97, "optB88-vdW": -1.93, "RPBE": -0.81}}, "rise_of_the_top_from_the_clean_face_eV": {"rev-vdW-DF2": -0.07, "r²SCAN+rVV10": -0.09, "optB88-vdW": -0.15, "RPBE": -0.21, "range": "0.14 eV, 108% of their mean size (0.08 eV without RPBE)", "signs": "agree"}, "entrance": "PET-MAD pressed the molecule through the layer onto the slab and lifted it off in several ways, and DFT relaxed only the highest point of the lowest one or two, with the height of its centre held and springs that keep its bonds from stretching far, which can raise it. A point whose layer then moved by over 0.8 Å is passed over, so the easiest way in may be lower. It lay 2.8 Å from the slab, and at -0.54 eV against the free molecule in rev-vdW-DF2. So no clear barrier over the gas was seen, but the potential may hide one further in.", "rates": {"about": "By transition-state theory, at kT/h over the highest in free energy of the top and the two sides, with no tunnelling, diffusion or count of equivalent paths. Where two fragments meet, a constant is per site, and is to be multiplied by both coverages. The adsorbate's atoms vibrate harmonically on a rigid slab, with imaginary modes and those under 50 cm⁻¹ raised to that, which understates the entropy of what is loosely bound. They leave out the layer's own vibrations and the entropy of its arrangements. The products apart have no energy here, so no rise to them is counted.", "°C": [200, 300, 400], "forward": {"rev-vdW-DF2_zero_point_change_to_the_top_eV": -0.02, "rev-vdW-DF2_prefactor_over_the_top_at_300_°C_per_s": "1.2e+13", "log10_rate_constant_per_s": {"rev-vdW-DF2": [8.2, 9.1, 9.7], "r²SCAN+rVV10": [7.7, 8.7, 9.3], "optB88-vdW": [8.1, 9.0, 9.6], "RPBE": [8.9, 9.7, 10.2], "range": [1.2, 1.0, 0.9], "range_without_RPBE": [0.5, 0.4, 0.4]}}, "from_the_gas": {"about": "Of an ideal gas that is trapped at every collision, and then either leaves or takes this step, on 15 sites a nm². It assumes a free way to where the path begins, which may be a ready hole in the layer, so the real chance may be orders of magnitude lower.", "collisions_per_site_and_s_at_10_Pa": [5900.0, 5300.0, 4900.0], "log10_chance_per_collision_if_the_way_in_is_free": {"rev-vdW-DF2": [0.0, 0.0, 0.0], "r²SCAN+rVV10": [0.0, 0.0, 0.0], "optB88-vdW": [0.0, 0.0, 0.0], "RPBE": [0.0, 0.0, 0.0], "range": [0.0, 0.0, 0.0], "range_without_RPBE": [0.0, 0.0, 0.0]}}}, "in_rev-vdW-DF2": {"apart": {"TiCl4*": "Ti to 4 Al and 1 Ti; Cl to 1 Al (×4)"}, "along_the_path": {"before": {"eV_against_the_top_on_the_structures_mesh": -0.47, "parting_Ti1–Cl4_Å": 2.48, "bonded": "Ti to 4 Al and 1 Ti; Cl to 1 Al (×4)"}, "top": {"eV_against_the_top_on_the_structures_mesh": 0.0, "parting_Ti1–Cl4_Å": 3.44, "bonded": "Ti to 4 Al and 1 Ti; Cl to 1 Al (×3); Cl to 2 Al"}, "after": {"eV_against_the_top_on_the_structures_mesh": -0.02, "parting_Ti1–Cl4_Å": 3.85, "bonded": "Ti to 4 Al and 1 Ti; Cl to 1 Al (×3); Cl to 2 Al"}}, "at_the_top": {"bonds_to_the_slab_Å": {"Ti1–Ti(s)": [2.72], "Ti1–Al(s)": [2.79, 2.91, 2.92, 3.09], "Cl2–Al(s)": [2.39], "Cl3–Al(s)": [2.38], "Cl4–Al(s)": [2.38, 2.54], "Cl5–Al(s)": [2.4]}, "own_bonds_Å": {"Ti1–Cl2": 2.4, "Ti1–Cl3": 2.4, "Ti1–Cl5": 2.4}, "bader_charge_e": -1.87, "bader_charges_e": {"Ti1": 1.22, "Cl2": -0.75, "Cl3": -0.75, "Cl4": -0.84, "Cl5": -0.76}, "work_function_eV": {"the_layer_alone": 3.82, "with_it": 4.57}, "moment_of_the_cell_μB": 0.58, "wavenumbers_cm-1": "59i 59 67 83 92 106 127 149 156 164 173 216 282 289 330", "to_the_nearest_spectators_Å": ["Ti1–H(l) 2.21", "Cl4–H(l) 3.10", "Cl4–H(l) 3.20"], "structure_Å": "Ti1 0.00 0.00 1.64; Cl2 -1.54 -1.63 2.48; Cl3 -1.47 1.72 2.45; Cl4 2.08 2.71 2.08; Cl5 1.96 -1.07 2.51; Ti(s) 0.08 0.11 -1.09; Al(s) 2.10 -1.34 0.13; Al(s) -1.87 -1.42 0.12; Al(s) 2.17 1.51 0.03; Al(s) -1.89 1.61 0.11; Al(s) 2.13 4.28 0.09; H(l) 0.17 1.57 0.09; H(l) 4.06 1.53 0.02; H(l) 0.23 4.30 0.02"}}, "doubts": ["Some of these results are doubtful; see the notes after them."], "notes_on_the_results": {"doubts": ["TiCl4* has a moment, but r²SCAN+rVV10 would make the whole slab a magnet. So that method ran without spin, and its energy includes rev-vdW-DF2's change with spin, of -0.02 eV.", "The top has a moment, but r²SCAN+rVV10 would make the whole slab a magnet. So that method ran without spin, and its energy includes rev-vdW-DF2's change with spin, of -0.02 eV."]}, "run_times": ["a search for a fragment's layers with the learned potential PET-MAD (116 atoms): 2,488 s on 16 vCPUs (AMD EPYC).", "anneals by molecular dynamics, and relaxations with a learned potential, and not DFT (96 atoms): 141 s on one shared H100.", "relaxations with a learned potential, and not DFT (96 atoms): 1 s on one shared H100.", "rev-vdW-DF2 relaxation of a slab in our DFT code, 5 runs (96 atoms): 57 to 107 s each on 16 vCPUs (AMD EPYC, Intel Xeon).", "rev-vdW-DF2 single point on a slab in our DFT code, with a search for lower electronic states, 4 runs (96 to 101 atoms): 23 to 331 s each on 16 vCPUs (AMD EPYC).", "a search for a fragment's poses with the learned potential PET-MAD (89 atoms): 2,151 s on 16 vCPUs (Intel Xeon).", "a search for a step's saddles with the learned potential PET-MAD, 2 runs (89 to 101 atoms): 864 to 1,074 s each on 16 vCPUs (AMD EPYC, Intel Xeon).", "a search for a fragment's poses among spectators with the learned potential PET-MAD (101 atoms): 498 s on 16 vCPUs (AMD EPYC).", "rev-vdW-DF2 search for a saddle and its ends in our DFT code, with the learned potential PET-MAD choosing the steps (101 atoms): 1,137 s on 16 vCPUs (AMD EPYC).", "r²SCAN+rVV10 single point on a slab in our DFT code, with a search for lower electronic states, 2 runs (96 to 101 atoms): 142 to 159 s each on 16 vCPUs (AMD EPYC).", "optB88-vdW single point on a slab in our DFT code, with a search for lower electronic states (96 atoms): 64 s on 16 vCPUs (Intel Xeon).", "RPBE single point on a slab in our DFT code, with a search for lower electronic states (96 atoms): 41 s on 16 vCPUs (AMD EPYC).", "rev-vdW-DF2 single point on a slab in our DFT code, with a search for lower electronic states (101 atoms): 304 s on 32 vCPUs (AMD EPYC).", "optB88-vdW single point on a slab in our DFT code, with a search for lower electronic states (101 atoms): 203 s on 32 vCPUs (AMD EPYC).", "RPBE single point on a slab in our DFT code, with a search for lower electronic states (101 atoms): 355 s on 32 vCPUs (Intel Xeon).", "rev-vdW-DF2 force constants of an adsorbate by finite differences in our DFT code (101 atoms): 937 s on 16 vCPUs (Intel Xeon)."]}